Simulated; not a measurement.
{"formula": "Ba2GaSbS5", "space_group": "Cmc2_1", "property": "Bader charges", "method": {"name": "r²SCAN+rVV10, with Bader's analysis of the density", "program": "our DFT code", "known_error": "In our tests on over 100 crystals, our DFT code's and VASP's mean charges of an element differed by 0.01 e in the median, and by about 0.3 e at most, in perchlorates, where our DFT code's match a calculation with all the electrons."}, "notes": ["Sites are numbered by element in the order of the structure's list, and are given only where an element's atoms differ by 0.05 e or more.", "A Bader charge is not an oxidation state: in a salt it's usually smaller, and in an alloy it also counts how the atoms share the space.", "Our own script averages the atoms' charges, and gives any maximum of the density on a bond between two like atoms of a non-metal or metalloid to those atoms.", "The values leave out spin–orbit coupling.", "The remaining notes are on the crystal's structure and ground state.", "The gap in r²SCAN+rVV10 is typically 20 to 30% too narrow, by our tests."], "caution": "The crystal's structure or ground state is in some doubt; see the notes after the results.", "structure": {"cell": {"a": 4.038, "b": 17.849, "c": 13.013}, "sites": [["Ba", "4a", 0, 0.1152, 0], ["Ba", "4a", 0, 0.132, 0.3577], ["Ga", "4a", 0, 0.4506, 0.2678], ["Sb", "4a", 0, 0.2016, 0.6527], ["S", "4a", 0, 0.0187, 0.6805], ["S", "4a", 0, 0.2909, 0.0156], ["S", "4a", 0, 0.3239, 0.3072], ["S", "4a", 0, 0.3381, 0.6768], ["S", "4a", 0, 0.4925, 0.9215]], "relaxed_in": "r²SCAN+rVV10", "starting_structure": "a calculated one from the Alexandria database"}, "values": {"mean_charges_e": {"Ba": 1.49, "Ga": 1.26, "Sb": 1.29, "S": -1.11}, "charges_of_unlike_sites_e": {"S1": -1.02, "S2": -1.1, "S3": -1.07, "S4": -1.15, "S5": -1.18}, "mean_basin_volumes_Å3": {"Ba": 25.6, "Ga": 12.9, "Sb": 21.1, "S": 29.8}}, "ground_state": {"method": "r²SCAN+rVV10", "program": "our DFT code", "energy_above_hull_meV_per_atom": 49, "magnetic_order": "none"}, "notes_on_the_results": {"notes": ["The remaining notes are on the crystal's structure and ground state.", "The crystal lies 49 meV per atom above another structure of this formula, one from the Materials Project in space group Pnma."]}, "run_times": {"this_property": ["Our DFT code, r²SCAN+rVV10 single point with Bader charges (18 atoms, 120 k-points): 20 s on 16 vCPUs (AMD EPYC)."]}}